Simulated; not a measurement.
{"formula": "Li2ZrF6", "space_group": "P-31m", "property": "the phonon spectrum, its stability, and the vibrational entropy and zero-point energy", "method": {"name": "harmonic phonons, starting from the crystal as relaxed in r²SCAN", "program": "dft", "settings": {"functional": "r2SCAN"}, "run_in": "r²SCAN", "as_run": ["Harmonic phonons with r²SCAN, by frozen waves at 8 distinct wavevectors, interpolated by phonopy from a superlattice that is at least 13 Å across. The LO–TO splitting is from Born charges and ε∞ found by perturbation theory with r²SCAN."], "by_quantity": ["standard entropy: r²SCAN, harmonic, at 298 K", "heat capacity: r²SCAN, harmonic, at constant volume, at 298 K", "highest phonon at Γ without LO–TO splitting: r²SCAN, harmonic"], "in_general": "Force constants come from frozen waves, after relaxing the crystal again if the functional is another, and the LO–TO splitting from Born charges. Anharmonicity is left out, so a structure that heat keeps stable can have imaginary modes. Soft modes depend strongly on the cell, and therefore on the functional. Nine in ten simple crystals' entropies lie within 6% of measured ones (76 tests; CRC Handbook; Robie and Hemingway, 1995). The DFT code gives the forces and Born charges. Our own scripts find the force constants and frequencies at the calculated wavevectors. phonopy interpolates between them, and the scripts sum over its modes."}, "notes": ["Harmonic phonons with r²SCAN, by frozen waves at 8 distinct wavevectors, interpolated by phonopy from a superlattice that is at least 13 Å across. The LO–TO splitting is from Born charges and ε∞ found by perturbation theory with r²SCAN.", "Dispersion: every mode's frequency in cm⁻¹ along three lines from Γ, in the reciprocal axes of the conventional cell, up to the wave that doubles the primitive cell. A point with * is interpolated. At ζ = 0 the modes have the field of a long wave along that line."], "structure": {"cell": {"a": 4.951, "c": 4.642}, "sites": [["Li", "2c", "1/3", "2/3", 0], ["Zr", "1b", 0, 0, 0.5], ["F", "6k", 0.3304, 0, 0.2431]], "relaxed_in": "r²SCAN", "starting_structure": "a measured one from the Crystallography Open Database"}, "values": {"has_no_imaginary_phonon_by_r²SCAN": true, "lowest_optical_phonon_at_Γ_(negative_if_imaginary)_by_r²SCAN_in_cm⁻¹": 165, "highest_phonon_at_Γ_without_the_LO_shift_by_r²SCAN_in_cm⁻¹": 579, "lowest_phonon_among_the_waves_that_double_the_cell_(negative_if_imaginary)_by_r²SCAN_in_cm⁻¹": 82, "most_imaginary_phonon_(negative_or_0_if_there_is_none)_by_r²SCAN_in_cm⁻¹": 0, "top_of_the_phonon_spectrum_by_r²SCAN_in_cm⁻¹": 634, "mean_phonon_frequency_by_r²SCAN_in_cm⁻¹": 298, "ratio_of_the_lowest_phonon_gap's_upper_edge_to_its_lower_(1_if_there_is_no_gap)_by_r²SCAN": 1, "zero-point_energy_by_r²SCAN_in_meV_per_atom": 55.4, "vibrational_entropy_at_298_K_by_r²SCAN_in_J/(K·mol_of_atoms)": 21.6, "harmonic_heat_capacity_at_298_K_by_r²SCAN_in_J/(K·mol_of_atoms)": 20.6}, "notes_on_the_results": {"notes": ["Stability: no mode is imaginary at the wavevectors that were calculated, and the interpolation finds none between them, though it can miss a weak instability to a uniform strain.", "At Γ the optical modes are at 165, 169 (×2), 175 (×2), 209, 240 (×2), 249 (×2), 270, 285, 298, 320 (×2), 342, 390 (×2), 450 (×2), 482 (×2), 494 and 579 cm⁻¹. That is without the field of a longitudinal wave, with which the highest is 634 cm⁻¹. No mode elsewhere is higher.", "On the zone's boundary, where a wave doubles the cell, the lowest mode at each point is 82 cm⁻¹ at L, 92 cm⁻¹ at M and 103 cm⁻¹ at A. The softest has 67% of its kinetic energy on Zr and 26% on F, and moves the atoms mostly perpendicular to c. Zr moves furthest.", "The spectrum has no gap wider than 6 cm⁻¹.", "The mean frequency is 298 cm⁻¹. By element it is 352 for Li, 231 for Zr and 291 for F. At 298 K the root-mean-square displacement along one axis, averaged over all directions, is 0.120 Å for Li, 0.077 Å for Zr and 0.104 Å for F.", "The zero-point energy is 55.4 meV per atom, and the vibrational free energy, with it, is 26 meV per atom at 298 K, −69 at 600 K and −251 at 1000 K. At 298 K the entropy is 21.6 and the heat capacity at constant volume 20.6 J/(K·mol of atoms), which is 83% of 3R. These leave out anharmonicity and thermal expansion.", "Along (ζ, 0, 0), ζ = 0: 0 (×3), 165, 169 (×2), 175, 196, 209, 240, 243, 249 (×2), 270, 285, 298, 320, 342, 390 (×2), 390, 450, 482 (×2), 494, 579, 626; ζ = 1/4*: 57, 74, 97, 152, 166, 166, 183, 195, 208, 221, 229, 240, 247, 275, 294, 297, 314, 337, 356, 395, 413, 444, 472, 500, 508, 579, 612; ζ = 1/2: 92, 111, 124, 136, 148, 170, 171, 195, 208, 209, 238, 246, 250, 253, 295, 308, 310, 331, 342, 388, 417, 447, 457, 519, 523, 588, 593.", "Along (ζ, ζ, 0), ζ = 0: as above; ζ = 1/3*: 106 (×2), 121, 136 (×2), 136, 184, 191, 226 (×2), 237 (×2), 264 (×2), 274, 304, 318 (×2), 364 (×2), 420, 447 (×2), 507, 569 (×2), 593; ζ = 1/2: 92, 111, 124, 136, 148, 170, 171, 195, 208, 209, 238, 246, 250, 253, 295, 308, 310, 331, 342, 388, 417, 447, 457, 519, 523, 588, 593.", "Along (0, 0, ζ), ζ = 0: 0 (×3), 169 (×2), 175 (×2), 205, 209, 240 (×2), 249 (×2), 270, 285, 298, 320 (×2), 390 (×2), 450 (×2), 460, 482 (×2), 579, 634; ζ = 1/4*: 68 (×2), 98, 152 (×2), 164 (×2), 214, 218, 225 (×2), 264, 269 (×2), 280, 284, 320 (×2), 387 (×2), 443 (×2), 463, 488 (×2), 585, 625; ζ = 1/2: 103 (×2), 133 (×2), 147 (×2), 158, 217, 219 (×2), 233, 253, 256, 277 (×2), 287, 325 (×2), 379 (×2), 442 (×2), 464, 492 (×2), 597, 613."]}, "run_times": {"this_calculation": ["r²SCAN single point, 9 runs (9 atoms, 192 k-points): 5 to 10 s each on 4 vCPUs (AMD EPYC), summing to 82 s.", "r²SCAN single point, 45 runs: from 5 s (18 atoms, 96 k-points) to 26 s (54 atoms, 32 k-points) on 16 vCPUs, summing to 9.3 min.", "r²SCAN DFPT permittivity and Born charges with their ground state (9 atoms, 5×5×5 k-mesh, 5×5×5 k-mesh for the density and further k-points of its own for the field's response): 6 s on 4 vCPUs (AMD EPYC).", "phonopy, phonon spectrum and thermal properties from given force constants (9 atoms): 3 s on 4 vCPUs (Intel Xeon).", "phonopy, phonon dispersion from given force constants (9 atoms): 1 s on 4 vCPUs (Intel Xeon).", "Together these used 2.6 vCPU-hours."]}}